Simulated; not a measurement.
{"formula": "CoRuP", "space_group": "Pnma", "property": "relaxed structure and formation energy", "method": {"name": "r²SCAN", "program": "dft", "known_error": "On magnetic metals in our tests, it missed measured formation enthalpies by 0.08 eV per atom and volumes by 2% on average. Its competing phases and elements may have used any of our builds. Put on one zero, their energies agreed within 0.13 meV per atom in nine of ten, but about one magnetic run in fifty ended in another state."}, "notes": ["A learned potential took the relaxation's first steps, and DFT finished it. No distortion of lower symmetry was looked for, except any that an order of spins or orbitals brings, so the crystal may be unstable against one.", "The hull is built from a list of measured and predicted phases of these elements, in the same method. Most of those were relaxed by a learned potential and then loosely by DFT, which in a few left the potential's cell as it was.", "In our tests the cohesive energies of 22 transition metals missed by 0.4 eV per atom on average, and a compound carries its elements' errors in proportion.", "The states at the Fermi level are averaged over about 0.1 eV.", "Our list of phases has no other structure of this formula, so none was compared.", "r²SCAN puts the magnetic metals Cr, Fe and Co too low in energy beside many of their compounds, so one that has been made can seem unstable, most of all where that element is among its competing phases. In our tests, the formation energies of CoSb, Co₂P, Zr₂Co, HfCo₂, FeGe, FeSi and Cr₃Si lay about 0.1 to 0.2 eV per atom above measured ones, but those of Pt's alloys with Cr or Fe (CrPt₃, FePt, FePt₃ and Fe₃Pt) lay about as far below.", "r²SCAN can give a metal moments that are too large, or that the real one lacks, and can choose the wrong order."], "structure": {"cell": {"a": 5.715, "b": 3.673, "c": 6.63}, "sites": [["Co", "4c", 0.1384, 0.25, 0.0662], ["Ru", "4c", 0.0268, 0.25, 0.6653], ["P", "4c", 0.26, 0.25, 0.3799]], "relaxed_in": "r²SCAN", "before_relaxation": {"source": "a guess, made by putting other elements into another crystal's structure, and relaxing or resizing it with learned potentials", "space_group": "Pnma", "cell": {"a": 5.687, "b": 3.668, "c": 6.665}, "sites": [["Co", "4c", 0.1357, 0.25, 0.0668], ["Ru", "4c", 0.0194, 0.25, 0.6641], ["P", "4c", 0.2583, 0.25, 0.3797]]}}, "values": {"formation_energy_eV_per_atom": -0.492, "energy_above_hull_meV_per_atom": 0, "cohesive_energy_eV_per_atom": 5.29, "band_gap_eV": 0.0, "states_at_fermi_level_per_eV_per_atom": 0.51, "unenhanced_sommerfeld_coefficient_mJ_per_K2_per_mol_of_atoms": 1.21, "density_g_per_cm3": 9.11, "volume_Å3_per_atom": 11.6, "magnetic_order": "ferromagnetic", "kind_of_order_is_decided_in_this_method": true, "net_moment_μB_per_formula_unit": 1.66, "dimensions_of_bonding": 3, "is_polar": false, "nearest_neighbours_Å": {"Co–P": 2.19, "Ru–P": 2.31}, "neighbours": {"Co": "4 P (2 at 2.19 and 2 at 2.29 Å), 2 Co at 2.58 Å and 6 Ru (1 at 2.70 and 5 at 2.73 Å) [CoP₄ tetrahedron, angles 99 to 116°]", "Ru": "5 P (1 at 2.31, 2 at 2.48 and 2 at 2.62 Å), 6 Co (1 at 2.70 and 5 at 2.73 Å) and 4 Ru (2 at 2.88 and 2 at 3.07 Å) [1 more P at 3.38 Å]", "P": "4 Co (2 at 2.19 and 2 at 2.29 Å) and 5 Ru (1 at 2.31, 2 at 2.48 and 2 at 2.62 Å)"}, "lowest_mixture_of_other_formulas": [{"formula": "Ru3P2", "space_group": "P-3m1", "share_of_atoms": 0.556, "formation_energy_eV_per_atom": -0.557, "structure_is_from": "Alexandria"}, {"formula": "Co2P", "space_group": "Fm-3m", "share_of_atoms": 0.333, "formation_energy_eV_per_atom": -0.455, "structure_is_by_analogy": true}, {"formula": "Co", "share_of_atoms": 0.111}], "energy_above_that_mixture_meV_per_atom": -30}, "notes_on_the_results": {"notes": ["Through its 4 P, Co shares edges with 2 Co and 6 Ru, and corners with 8 Co (Co–P–Co 107 to 126°) and 8 Ru. Through its 5 P, Ru shares edges with 6 Co and 6 Ru, and corners with 8 Co and 8 Ru (Ru–P–Ru 135 to 139°).", "The formation energy is relative to ferromagnetic fcc Co (lower in r²SCAN than its usual form), hcp Ru and black P (measured enthalpies usually start from red P or else from white P, which lies higher).", "The Co₂P in the mixture lies 50 meV per atom below a measured form, which is in space group Pnma (COD 9009202).", "The relaxed crystal is itself among the listed phases, one built by analogy with a form of FeCoP."]}, "run_times": {"relaxation_and_ground_state": ["The learned potential PET-OMat, first guess at the structure, which DFT may not use (12 atoms): 16 s on 4 vCPUs (AMD EPYC).", "r²SCAN single point, 2 runs (12 atoms): 13 s (72 k-points, spin-polarised) and 16 s (320 k-points, light settings) on 4 vCPUs (AMD EPYC).", "r²SCAN single point, 19 runs (spin-polarised): from 8 s (12 atoms, 360 k-points, light settings) to 56 s (24 atoms, 336 k-points) on 16 vCPUs (AMD EPYC), summing to 5.8 min.", "r²SCAN relaxation, 3 runs (spin-polarised): from 14 s (12 atoms, 280 k-points, 6 steps) to 48 s (12 atoms, 280 k-points, 7 steps) on 16 vCPUs (AMD EPYC), summing to 1.7 min.", "r²SCAN single point (12 atoms, 320 k-points, spin-polarised, light settings): 34 s on 16 vCPUs (AMD EPYC).", "r²SCAN single point with band energies (12 atoms, 660 k-points, bands at 282 k-points, spin-polarised): 27 s on 16 vCPUs (AMD EPYC).", "Together these used 2.3 vCPU-hours."]}}